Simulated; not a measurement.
{"formula": "Li4Pb3O8", "space_group": "R-3m", "property": "effective masses", "method": {"name": "r²SCAN without spin–orbit coupling or phonons, as the bare bands' conductivity masses, averaged over each edge's carriers at 300 K", "program": "The DFT code and BoltzTraP2 26.3.1", "known_error": "In our tests against HSE06 with spin–orbit coupling, r²SCAN's mean masses were 8% off for the electrons of 12 semiconductors and 13% off for the holes of nine, which were mostly too light."}, "notes": ["A carrier's mass is the harmonic mean over directions.", "The distance to the next band is the least at one k-point, among the states within 0.1 eV of the edge.", "The remaining notes are on the crystal's structure and ground state.", "The gap in r²SCAN is typically 20 to 30% too narrow, by our tests."], "structure": {"cell": {"a": 6.434, "c": 15.8}, "sites": [["Li", "3a", 0, 0, 0], ["Li", "3b", 0, 0, 0.5], ["Li", "6c", 0, 0, 0.3601], ["Pb", "9d", 0.5, 0, 0.5], ["O", "6c", 0, 0, 0.2423], ["O", "18h", 0.1629, 0.8371, 0.0928]], "relaxed_in": "r²SCAN", "starting_structure": "a calculated one from the Alexandria database"}, "values": {"electron_mass_mₑ": 0.38, "electron_masses_by_direction_mₑ": {"in the ab plane": 0.34, "along c": 0.49}, "electron_density_of_states_mass_mₑ": 0.37, "effective_density_of_conduction_states_at_300_K_per_cm3": 5.7e+18, "conduction_bottom_at": "Γ", "distance_to_the_next_conduction_band_eV": 1.82, "hole_mass_mₑ": 2.5, "hole_masses_by_direction_mₑ": {"in the ab plane": 2.0, "along c": 5.7}, "hole_density_of_states_mass_mₑ": 2.5, "effective_density_of_valence_states_at_300_K_per_cm3": 9.8e+19, "valence_top_at": "Γ", "distance_to_the_next_valence_band_eV": 0.05}, "ground_state": {"method": "r²SCAN", "program": "dft", "energy_above_hull_meV_per_atom": 45, "magnetic_order": "none"}, "run_times": {"this_property": ["r²SCAN single point with band energies, 2 runs (15 atoms, 4×4×4 k-mesh): 11 s (bands at 22 k-points) and 15 s (bands at 44 k-points) on 4 vCPUs (Intel Xeon).", "r²SCAN single point with band energies, 4 runs (15 atoms, 4×4×4 k-mesh): from 5 s (bands at 320 k-points) to 14 s (bands at 157 k-points) on 16 vCPUs, summing to 34 s.", "BoltzTraP2, band interpolation and Boltzmann transport (15 atoms, 6 bands, 325 irreducible k-points): 13 s on 4 vCPUs (AMD EPYC).", "Together these used 12 vCPU-minutes."]}}